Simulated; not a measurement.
{"formula": "Cu3TaS4", "space_group": "Pmn2_1", "property": "effective masses", "method": {"name": "r²SCAN without spin–orbit coupling or phonons, as the bare bands' conductivity masses, averaged over each edge's carriers at 300 K", "program": "The DFT code and BoltzTraP2 26.3.1", "known_error": "In our tests against HSE06 with spin–orbit coupling, r²SCAN's mean masses were 8% off for the electrons of 12 semiconductors and 13% off for the holes of nine, which were mostly too light."}, "notes": ["A carrier's mass is the harmonic mean over directions.", "The distance to the next band is the least at one k-point, among the states within 0.1 eV of the edge.", "Spin–orbit coupling on its heavy atoms can change the masses markedly.", "Coordinates of k are in the reciprocal axes of the conventional cell.", "The remaining notes are on the crystal's structure and ground state.", "r²SCAN puts Cu's and Ag's filled d levels too high, so such a compound's gap is typically 0.6 to 1.1 eV too narrow, and can close."], "caution": "Some of these results are doubtful; see the notes after them.", "structure": {"cell": {"a": 7.445, "b": 6.459, "c": 6.243}, "sites": [["Cu", "2a", 0, 0.1619, 0], ["Cu", "4b", 0.249, 0.3304, 0.4981], ["Ta", "2a", 0, 0.8297, 0.5091], ["S", "2a", 0, 0.1644, 0.6342], ["S", "2a", 0, 0.8295, 0.1412], ["S", "4b", 0.2462, 0.3377, 0.132]], "relaxed_in": "r²SCAN", "starting_structure": "a calculated one from the Alexandria database"}, "values": {"electron_mass_mₑ": 1.9, "electron_masses_by_direction_mₑ": {"along b": 1.5, "along c": 1.5, "along a": 4.2}, "electron_density_of_states_mass_mₑ": 5.3, "effective_density_of_conduction_states_at_300_K_per_cm3": 3e+20, "conduction_bottom_at": "near k = (0.1, 0, 0.44)", "distance_to_the_next_conduction_band_eV": 0.0, "hole_mass_mₑ": 0.96, "hole_masses_by_direction_mₑ": {"along b": 0.68, "along a": 1.2, "along c": 1.2}, "hole_density_of_states_mass_mₑ": 0.93, "effective_density_of_valence_states_at_300_K_per_cm3": 2.2e+19, "valence_top_at": "zone-boundary point k = (0, 0.5, 0)", "distance_to_the_next_valence_band_eV": 0.44}, "ground_state": {"method": "r²SCAN", "program": "dft", "energy_above_hull_meV_per_atom": 64, "magnetic_order": "none"}, "notes_on_the_results": {"notes": ["HSE06 puts the conduction bottom at zone-boundary point k = (0.5, 0.5, 0.5), so the electrons' masses may differ from these.", "The remaining notes are on the crystal's structure and ground state.", "The crystal lies 64 meV per atom above another structure of this formula, one from the Materials Project in space group P-43m."]}, "run_times": {"this_property": ["r²SCAN single point with band energies, 6 runs (16 atoms, 36 k-points): from 11 s (bands at 45 k-points) to 65 s (bands at 166 k-points) on 16 vCPUs (Intel Xeon), summing to 4.1 min.", "r²SCAN single point with band energies (16 atoms, 36 k-points, bands at 1 k-point): 18 s on 4 vCPUs (Intel Xeon).", "BoltzTraP2, band interpolation and Boltzmann transport (16 atoms, 6 bands, 680 irreducible k-points): 20 s on 4 vCPUs (AMD EPYC).", "Together these used 68 vCPU-minutes."]}}